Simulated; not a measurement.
{"formula": "U3Co4Ge7", "space_group": "I4/mmm", "property": "magnetic ground state among collinear orders", "method": {"name": "r²SCAN", "program": "dft", "known_error": "On compounds of Ce, Yb and the actinides in our tests, it told rightly whether a magnet has a net moment or is an antiferromagnet in 29 of 41, and gave moments to 30 of 43 that have no magnetic order."}, "notes": ["The moments are spins alone, and a site's is that within a sphere whose radius is about 0.4 of its atom's shortest bond.", "A label such as U1 counts that element's sites, in the structure's order.", "The values with spin–orbit coupling rest on a further run, with no atom moved and the spins started along c. All the others leave it out.", "The polarisation is averaged over about 0.1 eV.", "Moments that are too large can reverse the polarisation's sign, as they do in iron.", "r²SCAN puts the magnetic metals Cr, Fe and Co too low in energy beside many of their compounds, so one that has been made can seem unstable, most of all where that element is among its competing phases.", "A partly filled 5f shell has several states in r²SCAN, and a calculation can end in one that is up to 0.1 eV per atom above the lowest, with another gap and another ranking of the magnetic orders. In our tests, r²SCAN's volumes for metals with moments on uranium ran from 4% too small to 7% too large.", "The moments on uranium are the spins alone, without the orbital moment, which opposes the spin and is usually as large or larger. The real moments on uranium, and their order, may be quite different, and in many such metals they vanish.", "In our tests r²SCAN made most magnetic metals' net moments too large, a few by over half. A weak moment can be several times too large, and even a large one may not be real.", "DFT can miss strong correlation in the 5f bands of uranium, so the real states at the Fermi level may be quite different."], "caution": "Some of these results are doubtful; see the notes after them.", "structure": {"cell": {"a": 4.161, "c": 27.113}, "sites": [["U", "2a", 0, 0, 0], ["U", "4e", 0, 0, 0.3267], ["Co", "4d", 0, 0.5, 0.25], ["Co", "4e", 0, 0, 0.1171], ["Ge", "2b", 0, 0, 0.5], ["Ge", "4e", 0, 0, 0.2035], ["Ge", "8g", 0, 0.5, 0.0821]], "relaxed_in": "r²SCAN", "starting_structure": "a calculated one from the Materials Project"}, "values": {"magnetic_order": "ferrimagnetic", "kind_of_order_is_decided_in_this_method": true, "net_moment_μB_per_formula_unit": 1.5, "magnetisation_T": 0.075, "site_moments_μB": {"U1": -1.77, "U2": 2.14, "Co1": -1.2, "Co2": 0.27, "Ge1": 0.03}, "spin_polarisation_at_fermi_level_percent": 0, "with_spin_orbit": {"sizes_of_spin_moments_μB": {"U": {"from": 1.41, "to": 1.92}, "Co": {"from": 0.25, "to": 1.19}}, "net_spin_moment_μB_per_formula_unit": 1.41}, "without_it_on_the_same_k_points": {"sizes_of_spin_moments_μB": {"U": {"from": 1.73, "to": 2.14}, "Co": {"from": 0.3, "to": 1.2}}, "net_spin_moment_μB_per_formula_unit": 1.68}, "list_of_orders": [{"order": "the ground state's order (spins opposed in all of the Co1–U2 pairs at 2.92 Å, all of the U1–U2 pairs at 5.56 Å and none of the Co1–U1 pairs at 7.09 Å)", "energy_meV_per_magnetic_atom": -34}, {"order": "spins opposed in all of the Co1–U2 pairs at 2.92 Å, none of the U1–U2 pairs at 5.56 Å and all of the Co1–U1 pairs at 7.09 Å", "energy_meV_per_magnetic_atom": -24}, {"order": "spins opposed in half of the Co1–U2 pairs at 2.92 Å, half of the U1–U2 pairs at 5.56 Å and none of the Co1–U1 pairs at 7.09 Å (0.9 μB on Co)", "energy_meV_per_magnetic_atom": -21}, {"order": "spins opposed in none of the Co1–U2 pairs at 2.92 Å, all of the U1–U2 pairs at 5.56 Å and all of the Co1–U1 pairs at 7.09 Å (0.6 μB on Co)", "energy_meV_per_magnetic_atom": 0}]}, "ground_state": {"method": "r²SCAN", "program": "dft", "energy_above_hull_meV_per_atom": 21}, "notes_on_the_results": {"notes": ["By their coarse meshes of k-points, the list's energies can be several meV off.", "Spins are opposed in all of the Co1–U2 pairs at 2.94 Å and in none of the Co1–Co1 pairs at 2.94 Å.", "This is the lowest state found from 17 collinear starts. The list's distances and energies, per magnetic atom, are from rougher runs with fewer k-points, on the structure relaxed from parallel spins. With the two compared states relaxed and with the full k-points, this state lies 36 meV per magnetic atom below the state that parallel spins led to. Some spins of a parallel start turned over by themselves, so there is no relaxed parallel state to compare with. One of the rougher runs did end with its spins parallel (0.7 μB on Co), at +10.3 on the list's scale. The list leaves out further states, from −10.9 up. The atoms that count as magnetic here are all of the U and half of the Co."]}}